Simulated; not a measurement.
{"material": "amorphous Si₅₄Ca₄₆ oxynitride with 10% N", "family": "silicate glasses and oxynitrides", "design": {"base": "Si", "second": "Ca", "second_percent": 46, "third": null, "third_percent": 0, "fourth": null, "fourth_percent": 0, "nitrogen": 10}, "nominal_atomic_percent": {"Ca": 18.65, "N": 5.95, "O": 53.51, "Si": 21.89}, "method": "One cell of this glass, which learned potentials quenched from the melt and DFT then relaxed. One cell's values scatter about the glass's. Springs kept the hot anions from pairing. So fast a quench leaves more disorder than a real glass has, and the composition may really crystallise or unmix. VASP then calculated the cells in r²SCAN+rVV10 at one k-point, without spin. A cell counts as relaxed if no force is over 0.15 eV/Å. A learned potential proposes how the ions follow a strain or a field, and directions in which it slides are pinned. That can leave one cell's modulus a fifth too high. The moduli are Voigt's averages, an upper bound. Neighbours are counted within 1.32 times the cation's usual distance to its three nearest anions, and their means are over the cations. The mean bond length averages each kind of bond's median. The formation energy is from the elements' crystals and molecules, whose runs had their own cutoff and k-meshes, with no correction. The electrons' responses are plain r²SCAN's. The spectrum is of independent electrons on a finer mesh, with the empty bands raised by HSE06's shift. Tauc's line is fitted where α is 30,000 to 200,000 per cm, and no gap is given where it ends well below the cells' lowest transitions. The index is at 633 nm, from ε∞ in a finite field, with that spectrum's dispersion.", "check_against_measurements": {"summary": "Against measurements on dense films and bulk glasses of oxides and oxynitrides, this method's mean error, and its root-mean-square error in a change, were: density 1% low and 5% (45 cases); Young's modulus 18% low and 21% (29 cases); index 1% high and 3% (34 cases); dielectric constant κ 3% low and 37% (76 cases); Tauc gap 13% low and 23% (31 cases, and 1 with no value). Over amorphous materials of all sorts, they were 1% high and 2% for 50 bond lengths, and 1% high and 13% for 53 coordination numbers. No formation energy or thermal conductivity was compared.", "properties": {"density": {"bar": "met", "least_change_taken_as_resolved": "12%"}, "Young's modulus": {"bar": "missed, with an error in a change of 21% (23% among films), against a bar of 11% and 64% for predicting no change", "least_change_taken_as_resolved": "26%"}, "refractive index": {"bar": "missed, with an error in a change of 4.1% among films, against a bar of 3.5% and 19% for predicting no change", "least_change_taken_as_resolved": "7%"}, "dielectric constant κ": {"bar": "missed, with an error in a change of 37% (45% among films), against a bar of 15% and 90% for predicting no change", "least_change_taken_as_resolved": "57%"}, "Tauc gap": {"bar": "missed, with an error in a change of 23%, against a bar of 9% and 39% for predicting no change", "least_change_taken_as_resolved": "26%"}, "mean bond length": {"bar": "missed, with an error in a change of 2.7% among films, against a bar of 2% and 22% for predicting no change", "least_change_taken_as_resolved": "4%"}, "mean coordination number": {"bar": "missed, with an error in a change of 13% (15% among films), against a bar of 10% and 69% for predicting no change", "least_change_taken_as_resolved": "17%"}}}, "atoms_in_the_cell": {"Ca": 18, "N": 6, "O": 53, "Si": 22}, "density_g_per_cm3": 2.837, "youngs_modulus_gpa": 74.32, "mean_coordination": 4.825, "mean_bond_length_angstrom": 2.053, "formation_energy_ev_per_atom": -2.987, "static_dielectric_constant": 8.407, "refractive_index": 1.681, "tauc_gap_ev": 5.296, "bulk_modulus_gpa": 63.901, "shear_modulus_gpa": 28.45, "electronic_dielectric_constant": 2.772, "hse06_gap_between_levels_at_gamma_ev": 4.601, "failures": [], "structure_from_the_learned_potential": {"cubic_cell_side_angstrom": 11.02, "positions_angstrom": {"Ca": [[9.751, 2.432, 3.915], [3.288, 2.321, 0.813], [8.53, 7.295, 8.645], [3.631, 9.757, 7.044], [7.28, 1.796, 10.899], [4.045, 1.885, 5.579], [0.521, 4.322, 6.502], [3.41, 6.247, 1.185], [3.708, 6.099, 6.676], [6.583, 4.271, 7.803], [8.062, 4.787, 0.985], [7.537, 10.016, 4.228], [10.636, 1.675, 0.317], [1.298, 0.949, 8.348], [7.468, 9.131, 0.654], [10.146, 7.468, 2.106], [2.257, 9.97, 0.02], [0.434, 7.924, 6.393]], "N": [[3.759, 9.363, 3.289], [3.825, 6.571, 3.557], [10.836, 10.223, 6.676], [2.351, 3.021, 9.611], [2.248, 0.634, 6.277], [0.051, 4.242, 8.901]], "O": [[5.265, 4.819, 5.936], [2.578, 7.831, 10.732], [10.002, 0.848, 2.171], [4.538, 4.439, 8.892], [8.0, 10.37, 6.78], [1.088, 10.065, 2.372], [7.033, 2.638, 1.953], [6.633, 3.982, 10.287], [6.066, 0.148, 8.55], [8.668, 3.561, 8.253], [9.48, 0.995, 8.234], [5.547, 0.062, 5.987], [7.768, 4.712, 5.637], [5.057, 1.56, 10.523], [0.166, 0.512, 4.325], [1.539, 9.405, 4.919], [6.184, 7.993, 3.874], [9.208, 3.184, 10.756], [5.034, 1.075, 3.252], [4.409, 2.032, 7.981], [8.708, 10.991, 10.814], [10.268, 5.124, 1.805], [1.701, 6.181, 5.377], [1.746, 5.114, 2.815], [10.003, 2.5, 6.181], [9.645, 9.464, 3.318], [1.45, 7.642, 3.079], [6.484, 6.438, 8.139], [7.364, 1.871, 6.972], [1.423, 5.095, 0.264], [9.458, 9.442, 8.794], [0.301, 10.785, 10.21], [8.543, 6.879, 4.325], [6.649, 8.398, 9.789], [10.183, 4.726, 4.654], [2.802, 3.789, 6.939], [1.872, 8.28, 8.065], [4.32, 8.123, 5.737], [8.901, 5.634, 9.983], [2.256, 5.826, 8.976], [3.586, 0.102, 1.328], [7.731, 1.145, 4.015], [6.135, 10.125, 2.112], [9.843, 8.662, 0.224], [4.29, 4.259, 0.666], [9.68, 6.426, 6.657], [7.782, 7.116, 1.854], [5.981, 3.027, 4.377], [5.273, 6.279, 10.58], [3.388, 10.915, 9.157], [6.567, 5.385, 3.437], [0.965, 2.918, 1.628], [4.21, 7.629, 8.641]], "Si": [[9.882, 9.987, 10.341], [8.947, 2.261, 7.322], [9.493, 10.501, 7.538], [6.336, 4.535, 4.82], [2.042, 9.171, 3.383], [0.716, 4.501, 1.663], [6.689, 0.354, 7.045], [1.462, 4.514, 9.721], [4.693, 0.858, 9.162], [9.109, 5.671, 5.339], [4.65, 10.658, 2.43], [4.514, 7.975, 4.157], [2.629, 7.423, 9.187], [7.236, 6.864, 3.329], [0.961, 10.87, 5.623], [9.539, 4.23, 9.538], [10.639, 10.692, 3.002], [3.422, 3.327, 8.353], [6.52, 1.908, 3.281], [5.191, 4.618, 10.43], [5.695, 7.24, 9.28], [2.203, 6.301, 3.843]]}}, "structure_relaxed_by_dft": {"cubic_cell_side_angstrom": 10.996, "positions_angstrom": {"Ca": [[9.718, 2.438, 3.891], [3.287, 2.309, 0.832], [8.529, 7.273, 8.637], [3.618, 9.752, 7.006], [7.272, 1.778, 10.878], [4.033, 1.927, 5.573], [0.521, 4.313, 6.496], [3.405, 6.238, 1.2], [3.698, 6.088, 6.677], [6.556, 4.247, 7.79], [8.039, 4.765, 0.991], [7.523, 9.984, 4.221], [10.632, 1.679, 0.282], [1.29, 0.97, 8.309], [7.479, 9.121, 0.669], [10.133, 7.432, 2.074], [2.252, 9.948, 10.988], [0.428, 7.915, 6.407]], "N": [[3.751, 9.333, 3.281], [3.814, 6.541, 3.573], [10.817, 10.212, 6.654], [2.361, 3.01, 9.607], [2.244, 0.656, 6.248], [0.055, 4.198, 8.892]], "O": [[5.237, 4.788, 5.935], [2.571, 7.801, 10.731], [9.981, 0.868, 2.137], [4.522, 4.449, 8.877], [7.981, 10.354, 6.753], [1.076, 10.04, 2.349], [7.04, 2.64, 1.953], [6.621, 3.965, 10.26], [6.067, 0.152, 8.531], [8.645, 3.579, 8.224], [9.453, 1.004, 8.223], [5.52, 0.073, 5.964], [7.746, 4.7, 5.628], [5.052, 1.56, 10.511], [0.14, 0.512, 4.299], [1.524, 9.389, 4.9], [6.17, 7.979, 3.868], [9.176, 3.164, 10.731], [5.016, 1.08, 3.225], [4.416, 2.038, 7.965], [8.697, 10.958, 10.785], [10.238, 5.08, 1.814], [1.682, 6.176, 5.384], [1.744, 5.084, 2.826], [9.993, 2.496, 6.162], [9.601, 9.442, 3.265], [1.44, 7.615, 3.069], [6.484, 6.418, 8.137], [7.345, 1.881, 6.948], [1.417, 5.09, 0.274], [9.443, 9.419, 8.758], [0.306, 10.762, 10.165], [8.526, 6.866, 4.322], [6.637, 8.399, 9.782], [10.167, 4.714, 4.643], [2.788, 3.779, 6.929], [1.859, 8.275, 8.069], [4.314, 8.099, 5.741], [8.903, 5.629, 9.986], [2.238, 5.812, 8.955], [3.567, 0.089, 1.315], [7.714, 1.132, 4.01], [6.124, 10.1, 2.107], [9.844, 8.625, 0.201], [4.276, 4.251, 0.679], [9.659, 6.402, 6.661], [7.768, 7.094, 1.844], [5.96, 3.013, 4.366], [5.27, 6.271, 10.575], [3.382, 10.895, 9.123], [6.546, 5.37, 3.429], [0.989, 2.893, 1.619], [4.201, 7.61, 8.634]], "Si": [[9.87, 9.957, 10.301], [8.928, 2.272, 7.303], [9.473, 10.49, 7.512], [6.311, 4.519, 4.813], [2.033, 9.151, 3.365], [0.72, 4.476, 1.669], [6.671, 0.363, 7.018], [1.462, 4.496, 9.712], [4.692, 0.857, 9.144], [9.088, 5.657, 5.333], [4.633, 10.627, 2.422], [4.502, 7.952, 4.157], [2.622, 7.403, 9.18], [7.22, 6.85, 3.323], [0.956, 10.861, 5.594], [9.515, 4.218, 9.521], [10.602, 10.673, 2.965], [3.419, 3.323, 8.344], [6.507, 1.899, 3.271], [5.18, 4.61, 10.417], [5.689, 7.232, 9.271], [2.191, 6.282, 3.849]]}}, "run_times": ["melt and quench on the learned potential PET-MAD-S 1.6 (with VASP's single points, to correct its pressure), 6 runs (99 to 101 atoms): 6,781 to 9,220 s each on 4 vCPUs (AMD EPYC).", "r²SCAN+rVV10 relaxation in VASP, 6 runs (99 to 101 atoms): 389 to 1,081 s each on 16 vCPUs (AMD EPYC, Intel Xeon).", "r²SCAN response to a field in VASP, 4 runs (99 to 101 atoms): 1,285 to 5,100 s each on 16 vCPUs (AMD EPYC).", "r²SCAN+rVV10 force constants in VASP, 4 runs (99 to 101 atoms): 504 to 908 s each on 16 vCPUs (AMD EPYC).", "r²SCAN+rVV10 elastic constants in VASP, 6 runs (99 to 101 atoms): 791 to 1,356 s each on 16 vCPUs (AMD EPYC).", "HSE06 levels in VASP, 4 runs (99 to 101 atoms): 177 to 248 s each on 16 vCPUs (AMD EPYC).", "r²SCAN optical spectrum in VASP, 4 runs (99 to 101 atoms): 659 to 1,533 s each on 16 vCPUs (AMD EPYC)."]}